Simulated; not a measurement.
{"formula": "PbTi3O7", "space_group": "P2_1/m", "property": "point defect", "of": {"defect": "Ti vacancy", "site": ["Ti", "2e", 0.2537, 0.25, 0.6553]}, "method": {"name": "HSE06 supercell at one k-point, with the atoms held where r²SCAN left them after a search in PBEsol, and corrected for its size", "program": "VASP 6.6.1, with our DFT code for the band gap and the permittivities, and pydefect 0.10.1 for the correction", "known_error": "This sort of defect wasn't checked systematically, but donors' levels deeper than 0.1 eV were 0.3 eV from measured ones on average, and anion vacancies' 0.5 eV."}, "notes": ["At a charge of −2 or above, the vacancy's holes can bond the anions around it in many ways. So further starting structures brought those anions together, or moved one towards the empty site. The most promising new structures, if any, were also relaxed in r²SCAN, and count where it finds them clearly lower. A still lower one isn't ruled out.", "Each charge's spin was chosen at a k-point that splits degenerate levels, and in PBEsol unless another came close there, so a higher one may be the true one. Only the nearest neighbours are listed, so longer bonds may be left out.", "The remaining notes are on the crystal's structure and ground state.", "The gap in r²SCAN is typically 20 to 30% too narrow, by our tests."], "caution": "Some of these results are doubtful; see the notes after them.", "structure": {"cell": {"a": 6.608, "b": 3.805, "c": 10.756, "beta": 98.2}, "sites": [["Pb", "2e", 0.0043, 0.25, 0.1503], ["Ti", "2e", 0.2537, 0.25, 0.6553], ["Ti", "2e", 0.5516, 0.25, 0.8986], ["Ti", "2e", 0.6942, 0.25, 0.5653], ["O", "2e", 0.2505, 0.25, 0.8237], ["O", "2e", 0.3556, 0.25, 0.4788], ["O", "2e", 0.4739, 0.25, 0.0732], ["O", "2e", 0.566, 0.25, 0.7143], ["O", "2e", 0.7444, 0.25, 0.383], ["O", "2e", 0.8324, 0.25, 0.9443], ["O", "2e", 0.9552, 0.25, 0.6291]], "relaxed_in": "r²SCAN", "starting_structure": "a calculated one from the Materials Project"}, "values": {"host_band_gap_eV": 3.31, "stable_charges": [2, 0, -1, -4], "further_charges_may_be_stable": true, "transition_levels": [{"charges": "+2/0", "above_valence_band_eV": null, "below_conduction_band_eV": null}, {"charges": "0/-1", "above_valence_band_eV": 0.71, "below_conduction_band_eV": 2.6}, {"charges": "-1/-4", "above_valence_band_eV": 0.85, "below_conduction_band_eV": 2.46}]}, "ground_state": {"method": "r²SCAN", "program": "our DFT code", "energy_above_hull_meV_per_atom": 0, "magnetic_order": "none"}, "notes_on_the_results": {"notes": ["Charges from +2 to −4 were calculated, in a supercell of 88 atoms whose images lie 10.1 Å apart. There, at one mean-value k-point, away from Γ, VASP relaxed 55 defect structures with PBEsol, and then, with r²SCAN, the best at each charge that the defect held. A relaxation stops, often at its first step in the second functional, once it is predicted to gain under 4 meV more in the first or 8 meV in the second, and that gain is counted. One that runs out of steps may have up to 50 meV left. The size correction (after Kumagai and Oba) uses a static permittivity of 32 to 65 by axis. Of three sites it is on the one that is lowest at a charge of −4, by 0.16 and 0.84 eV in PBEsol. Its other charges were started only there, and on another site its levels may differ.", "VASP then ran HSE06 on eight of the defect's structures and on the perfect cell, with the atoms held. Those are the states that were stable in r²SCAN or might become so, and the hybrid hasn't tested any other charge. The valence-band top is the perfect cell's highest level, moved by r²SCAN's step from its k-point to the true top, and the gap of 3.3 eV is HSE06's by our DFT code. These values leave out spin–orbit coupling, which hardly changes the ground state's gap.", "A hybrid can put a charge's structures and spins in another order than r²SCAN does, and tends to favour bonds between anions. So any other one that r²SCAN had relaxed was to be repeated too, if by r²SCAN's differences of energy it would come within 0.2 eV of being stable in HSE06, or within 0.8 eV where it has more such bonds than r²SCAN's choice. That added two runs, at a charge of 0 and −2, but none of them changes the stable states.", "As the Fermi level rises through the gap, the defect's charge seems to go from +2 to 0, then −1, then −4. (0/−1) lies 0.71 eV above the valence-band top and 2.60 eV below the conduction-band bottom. (−1/−4) lies 0.85 eV above the valence-band top and 2.46 eV below the conduction-band bottom. It takes more than one electron at once (negative U), and there the charge −2 lies 0.02 eV higher and −3 lies 0.29 eV higher.", "At a charge of −4, its 6 nearest O (at first 1.81 to 2.10 Å away) move about 0.2 Å outwards. At a charge of −1, with one unpaired electron and 81% of the atoms' spin on two O, one O atom nearby moves 2.7 Å, into the empty site, and then has 1 O at 1.34 Å. At a charge of 0, with two unpaired electrons and 87% of the atoms' spin on two O, one O atom nearby moves 1.6 Å, and then has 1 O at 1.24 Å. At a charge of +2, one O atom nearby moves 1.8 Å, into the empty site, and then has 2 O at 1.44 Å.", "At a charge of 0, HSE06 leaves a force of 2.3 eV/Å, net of any in the perfect cell, on an atom, so that state might gain up to some tenths of an eV by relaxing.", "The study in r²SCAN has these doubts, which the hybrid hasn't tested. With the Fermi level at the valence-band top, Pb on Ti's site and a distant vacancy of Pb together cost 0.9 eV less, so there this vacancy may turn into such a pair. A separate search, for the crystal's neutral vacancies, which our DFT code relaxed from a learned potential's guesses, found this defect lower, with a formation energy at the valence-band top of 4.29 eV at a charge of 0, though perhaps on another site. So a stable charge or a level may be missing or wrong here.", "In the study in r²SCAN, the last hole at a charge of +2 is bound hardly more deeply, if at all, than one that traps itself in the perfect crystal, which gains 0.41 eV with its self-interaction avoided. So it may belong or pass to the host, and that charge may not be stable. In such a compound of Pb and Ti, HSE06's gap may be too wide as well as too narrow, and the levels' depths err with it.", "Separate calculations, on this crystal or similar ones, suggest that, at a charge of +2, the vacancy may have a lower structure than this search found. So a level may be off by some tenths of an eV. The values and notes are for the structures that were found, which may persist behind a barrier that wasn't calculated.", "At some charges this defect may have a lower structure than the one that is described here, on this site or another. So the values that this is likeliest to change aren't given, and the others are for the structures that were found."]}, "run_times": {"this_property": ["Our DFT code, r²SCAN single point (22 atoms, 36 k-points): 9 s on 4 vCPUs (AMD EPYC).", "Our DFT code, HSE06 single point with band energies (22 atoms, 36 k-points, bands at 5 k-points): 2.2 min on 16 vCPUs (AMD EPYC).", "Our DFT code, r²SCAN single point with band energies (22 atoms, 80 k-points, bands at 4 k-points): 13 s on 4 vCPUs (AMD EPYC).", "Our DFT code, r²SCAN DFPT Γ-point phonons, permittivity and Born charges with their ground state (22 atoms, 60 k-points, further k-points of its own for the field's response): 64 s on 16 vCPUs (AMD EPYC).", "pydefect, finite-size charge corrections, 64 runs: 2 to 6 s each on 4 vCPUs, summing to 2.9 min.", "Its runs, timed or not, include those on the perfect crystal, and the semilocal search for the defect's structures."]}}